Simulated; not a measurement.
{"title": "First ligand exchange, on β-Si₃N₄(0001) with 6.0 NH₂ and 6.0 NH per nm²: AlCl₃ monomer binds at N–H and loses Cl as HCl", "sort": "first ligand exchange", "process": "Steps of this sort occur in a precursor's half-cycle of atomic layer deposition. These molecules and this surface are one of many combinations that were calculated for comparison, and need not be a working process.", "equation": "N–H* + AlCl₃ → N–AlCl₂* + HCl", "notation": "A star marks what is bound to the surface. AlCl₃ arrives as a monomer. Such compounds can form dimers or chains, and the energies leave out what it takes to part those.", "surface": "β-Si₃N₄(0001) with 6.0 NH₂ and 6.0 NH per nm²", "molecules": ["AlCl₃, aluminium trichloride", "HCl, hydrogen chloride"], "series": [{"series": "on several surfaces: AlCl₃ monomer binds at X–H and loses Cl as HCl", "what_changes": "the surface", "here": "β-Si₃N₄(0001) with 6.0 NH₂ and 6.0 NH per nm²"}, {"series": "on β-Si₃N₄(0001) with 6.0 NH₂ and 6.0 NH per nm²: MCl₃ binds at N–H and loses Cl as HCl", "what_changes": "the central atom M", "here": "Al (monomer)"}, {"series": "on β-Si₃N₄(0001) with 6.0 NH₂ and 6.0 NH per nm²: AlL₃ binds at N–H and loses L as HL", "what_changes": "the ligand L", "here": "Cl (monomer)"}, {"series": "on β-Si₃N₄(0001) with 6.0 NH₂ and 6.0 NH per nm²: a precursor of Al binds at N–H and loses Cl as HCl", "what_changes": "the rest of the precursor", "here": "AlCl₃ monomer"}, {"series": "on β-Si₃N₄(0001) with 6.0 NH₂ and 6.0 NH per nm²: AlCl₃ monomer loses one Cl after another, the first as it arrives from the gas", "what_changes": "the number of ligands already lost", "here": 0}], "method": {"slab": "The slab was cut from the bulk crystal, with five atomic planes. Its lowest layers are held at the bulk's places, and their cut bonds are capped with H. Its top was annealed with the learned potential PET-MAD-S 1.6, and r²SCAN+rVV10 then chose among several forms. The cell has r²SCAN+rVV10's own lattice constants. The crystal's own narrow channels run straight through the slab, to its held back. For this record DFT relaxed all but the 60 held atoms of the slab's 159 (Si₄₅N₆₉H₄₅), in a periodic cell of 13.16 by 13.16 Å at 120° (1.50 nm²) that is 25 Å high.", "dft": "Plane-wave PAW DFT in our DFT code, with a cutoff of 510 eV (around which the plane waves fade out), the Γ point alone, Gaussian smearing of 0.01 eV and a dipole correction. Each gas is one molecule in a box, at the same cutoff. Structures were converged on r²SCAN+rVV10's own forces, to 0.03 eV/Å unless a doubt says otherwise, by our optimiser, in which a learned potential only chooses the next point. Each energy is then a single point with a search for lower electronic states, magnetic ones included. The values in HSE06-D3(BJ), rev-vdW-DF2, RPBE and ωB97M-V are such single points on r²SCAN+rVV10's structures, and not those methods' own minima or saddles. RPBE has no dispersion term, so can put a state that dispersion binds, as it does a large adsorbed molecule, far too high.", "search": "Paths were searched with the potential PET-MAD (PET-MAD-S 1.6, learned from r²SCAN without spin), with D3(BJ) added. From 26 choices of reacting atoms it relaxed 210 poses with the bonds half made, tried to climb from 32 of them to saddles, and drove the bonds from 20 other starts, and found 31 paths, repeats included. The choices were of these sorts: at an NH₂ bonded to one Si, with that group's own hydrogen; at an NH₂ bonded to one Si, with the proton brought to an NH bonded to two Si; at an NH₂ bonded to one Si, with the proton brought to an NH₂ bonded to one Si; at an NH bonded to two Si, with that group's own hydrogen; at an NH bonded to two Si, with the proton brought to an NH₂ bonded to one Si; at an NH bonded to two Si, with the proton brought to an NH bonded to two Si; at an NH bonded to two Si, with that group's own hydrogen, from a start that also touches an NH₂ bonded to one Si; at an NH₂ bonded to one Si, with that group's own hydrogen, from a start that also touches an NH bonded to two Si; and 1 more. A second learned potential made 154 further searches for saddles and relaxed 200 poses of the adsorbed gas. 6 of the lowest paths were then tried in DFT. The record gives one that runs downhill from the gas if there is one, and otherwise the lowest, preferring those without side reactions. Each saddle has a negative curvature in DFT, and was followed down on both sides. A lower path, or another reaction altogether, may exist. Any barrier between the gas and the path's start wasn't searched for in DFT.", "clusters": "A value “on a cluster” is the slab's in ωB97M-V, plus the named method's less ωB97M-V's on H12AlCl3N4Si3, which is cut from each structure around the reacting atoms, with H on its 7 cut bonds. A gas is its own cluster. Those runs are our DFT code's, all-electron and scalar-relativistic, with the functionals in x2c-TZVPPall with added diffuse functions, and with no counterpoise correction. CCSD(T) is on restricted Hartree–Fock orbitals, with a frozen core and frozen natural orbitals, in x2c-TZVPPall, and MP2 adds the step to x2c-QZVPPall with diffuse functions, without extrapolating. Whatever the cluster leaves out, such as most of a molecule's binding by dispersion, stays the hybrid's. As a test of the cut, the change from r²SCAN+rVV10 to ωB97M-V in the barrier differs by 0.00 eV between cluster and slab, or 0% of that value.", "zero_point_terms": "They are harmonic, from the vibrations of 12 atoms at and around the reacting bonds, with all the others held. Each is for r²SCAN+rVV10's own states, and needn't suit a method whose value is between others.", "warnings": "The optimiser's points go through the program's interface for dynamics, which can warn of a trajectory's energy whenever the search jumps to an unrelated structure. A real change of electronic state at a given structure shows against its single point, and is then listed as a doubt."}, "known_errors": ["This sort of step missed our check against measurements. Against 4 measured apparent activation energies, of silanes with silica's OH and of water with Al–CH₃, with zero-point terms added, r²SCAN+rVV10 was off by 0.27 eV on average (31% of their mean size), and too low in 2. On the same structures the error was 0.26 eV (30%) in HSE06-D3(BJ), 0.28 eV (33%) in rev-vdW-DF2, 0.48 eV (56%) in RPBE. Of 5 differences over 0.3 eV between those cases, r²SCAN+rVV10 had the right sign in 3, and was off by 0.45 eV (55%) on average. One reference was measured in supercritical CO₂, and one is our slope through two measured rates. No barrier of a metal precursor, or on a nitride, was checked. As a rough test of energies, one molecule's ligand exchanges in r²SCAN+rVV10 released this share of a whole cycle's measured heat, which includes the film's condensation: 72% for Al₂O₃.", "In 97 random steps of this kind, searched with one potential, a second search with twice the tries found a path more than 0.1 eV lower, or one with no barrier, in 16, where barriers averaged 0.9 eV. Three slower ones hadn't ended, and neither search can find a mechanism that wasn't among its routes.", "On our structures, mostly of non-metals, VASP's single points repeated 133 of r²SCAN+rVV10's barriers to 0.008 eV on average (1% of their mean size), and 159 reaction energies to 0.012 eV (1%). A finer k-mesh moved such values by under 0.01 eV on average (under 1%), and by 0.17 eV at most.", "Energies are electronic ones, extrapolated to no smearing, with no zero-point, thermal or entropy terms and no spin–orbit coupling. They hold for this slab and coverage, and the slab's size wasn't varied for this case."], "doubts": ["Some of these results are doubtful; see the notes after them."], "reacting_bonds": {"site_and_mechanism": "at an NH₂ bonded to one Si, with that group's own hydrogen, from a start that also touches an NH bonded to two Si", "bonds_to_form": ["Al160–N153"], "bonds_to_break": ["N153–H156", "Al160–Cl161"], "pairs_that_the_search_drew_together": ["Al160–N101", "H156–Cl161"]}, "outcome": "Two saddles were found on the path. The path's largest rise is from the path's start to the products apart.", "values": [{"quantity": "barrier", "definition": "The energy of saddle 2 less that of the path's start. It's the path's largest rise from a minimum to a later saddle. In RPBE, another of the path's saddles or minima gives a larger value, which is the one given.", "eV": {"r²SCAN+rVV10": 1.41, "CCSD(T) on a cluster": 1.42, "HSE06-D3(BJ)": 1.39, "rev-vdW-DF2": 1.34, "RPBE": 1.52, "ωB97M-V": 1.39}, "agreement": "The slab's 4 methods with dispersion span 0.07 eV, or 5% of r²SCAN+rVV10's value.", "zero_point_term_to_add_eV": {"r²SCAN+rVV10": -0.12}}, {"quantity": "saddle's energy from the gas", "definition": "The energy of saddle 2 less that of the reactants apart. It's negative where the saddle lies below the gas's level. In RPBE, another of the path's saddles or minima gives a larger value, which is the one given.", "eV": {"r²SCAN+rVV10": -0.98, "CCSD(T) on a cluster": -0.95, "HSE06-D3(BJ)": -1.17, "rev-vdW-DF2": -0.84, "RPBE": 0.17, "ωB97M-V": -0.98}, "agreement": "The slab's 4 methods with dispersion agree on the sign, and span 0.33 eV, or 34% of r²SCAN+rVV10's value. RPBE, without dispersion, has the opposite sign to r²SCAN+rVV10.", "zero_point_term_to_add_eV": {"r²SCAN+rVV10": -0.09}}, {"quantity": "reverse barrier, out of an earlier well", "definition": "The energy of saddle 1 less that of intermediate 2. It's the largest such rise on the way back from the path's end. Intermediate 2 comes before the step's own change is complete, and from the path's end back to it the largest rise is only 0.07 eV in r²SCAN+rVV10.", "eV": {"r²SCAN+rVV10": 0.26, "CCSD(T) on a cluster": 0.21, "HSE06-D3(BJ)": 0.29, "rev-vdW-DF2": 0.26, "RPBE": 0.27, "ωB97M-V": 0.19}, "agreement": "The slab's 4 methods with dispersion span 0.10 eV, or 38% of r²SCAN+rVV10's value.", "zero_point_term_to_add_eV": {"r²SCAN+rVV10": 0.0}}, {"quantity": "largest rise", "definition": "Each method's own largest rise from one state to a later one, between the reactants and the products, among the states that it calculated. In r²SCAN+rVV10 it's from the path's start to the products apart.", "eV": {"r²SCAN+rVV10": 1.78, "CCSD(T) on a cluster": 1.75, "HSE06-D3(BJ)": 1.76, "rev-vdW-DF2": 1.66, "RPBE": 1.52, "ωB97M-V": 1.74}, "agreement": "The slab's 4 methods with dispersion span 0.12 eV, or 7% of r²SCAN+rVV10's value.", "zero_point_term_to_add_eV": {"r²SCAN+rVV10": -0.16}}, {"quantity": "adsorption energy", "definition": "The energy of the path's start less that of the reactants apart. It's negative where the gas binds, before it reacts. Only places near the reacting sites were searched.", "eV": {"r²SCAN+rVV10": -2.4, "CCSD(T) on a cluster": -2.36, "HSE06-D3(BJ)": -2.56, "rev-vdW-DF2": -2.18, "RPBE": -1.35, "ωB97M-V": -2.37}, "agreement": "The slab's 4 methods with dispersion agree on the sign, and span 0.38 eV, or 16% of r²SCAN+rVV10's value. RPBE, without dispersion, has the same sign as r²SCAN+rVV10.", "zero_point_term_to_add_eV": {"r²SCAN+rVV10": 0.03}}, {"quantity": "reaction energy", "definition": "The energy of the products apart less that of the reactants apart. It's negative where the step releases energy. The surface after was relaxed from this path's end, and may not be in its lowest form.", "eV": {"r²SCAN+rVV10": -0.62, "CCSD(T) on a cluster": -0.62, "HSE06-D3(BJ)": -0.8, "rev-vdW-DF2": -0.53, "RPBE": 0.09, "ωB97M-V": -0.64}, "agreement": "The slab's 4 methods with dispersion agree on the sign, and span 0.27 eV, or 44% of r²SCAN+rVV10's value. RPBE, without dispersion, has the opposite sign to r²SCAN+rVV10.", "zero_point_term_to_add_eV": {"r²SCAN+rVV10": -0.13}}, {"quantity": "reaction energy to the lowest product found", "definition": "The same equation's energy, to the lowest product of a separate search over sites and conformers, which a learned potential proposed and DFT relaxed. No path to that product was calculated. This case's series take this value. Its route or site, before it relaxed: at an NH bonded to two Si, with that group's own hydrogen, from a start that also touches an NH₂ bonded to one Si. In it N101 is bonded to Si65, Si89 and Al160; N134 is bonded to H140, H137, Si86 and Al160; Al160 is bonded to N101, N153, N134, Cl163 and Cl162.", "eV": {"r²SCAN+rVV10": -0.92, "HSE06-D3(BJ)": -1.12, "rev-vdW-DF2": -0.79, "RPBE": 0.1, "ωB97M-V": -0.99}, "agreement": "The slab's 4 methods with dispersion agree on the sign, and span 0.33 eV, or 36% of r²SCAN+rVV10's value. RPBE, without dispersion, has the opposite sign to r²SCAN+rVV10."}, {"quantity": "reaction energy before anything leaves", "definition": "The energy of the path's end less that of the reactants apart.", "eV": {"r²SCAN+rVV10": -1.05, "CCSD(T) on a cluster": -1.0, "HSE06-D3(BJ)": -1.24, "rev-vdW-DF2": -0.93, "RPBE": 0.0, "ωB97M-V": -1.03}, "agreement": "The slab's 4 methods with dispersion agree on the sign, and span 0.31 eV, or 30% of r²SCAN+rVV10's value.", "zero_point_term_to_add_eV": {"r²SCAN+rVV10": -0.09}}, {"quantity": "desorption energy of what leaves", "definition": "The energy of the products apart less that of the path's end. It includes the surface's relaxation afterwards, and no barrier to it was searched for.", "eV": {"r²SCAN+rVV10": 0.43, "CCSD(T) on a cluster": 0.38, "HSE06-D3(BJ)": 0.44, "rev-vdW-DF2": 0.4, "RPBE": 0.09, "ωB97M-V": 0.4}, "agreement": "The slab's 4 methods with dispersion agree on the sign, and span 0.04 eV, or 9% of r²SCAN+rVV10's value. RPBE, without dispersion, has the same sign as r²SCAN+rVV10.", "zero_point_term_to_add_eV": {"r²SCAN+rVV10": -0.04}}], "rate_constants": {"about": "log₁₀ of rates in s⁻¹ over one saddle at one site, by harmonic transition-state theory. Each takes its method's energies, and r²SCAN+rVV10's quantum vibrations of the atoms that the zero-point terms cover, with those under 50 cm⁻¹ raised to that. The spread is that of the methods with dispersion. It isn't the whole error, since tunnelling, other paths, anharmonic motion and the other atoms' entropy are left out. None is given where a barrier is too low for the theory, or from a molecule that the method binds by under 3kT. They haven't been checked against measurements, and aren't rates of growth or etching.", "tables": [{"of": "From the path's start over saddle 2. The molecule can desorb instead, so this doesn't rank gases by how readily they react. The products lie above this saddle, so the whole step can be far slower.", "rates": [{"celsius": 100, "log10_per_second": {"r²SCAN+rVV10": -4.6, "CCSD(T) on a cluster": -4.6, "HSE06-D3(BJ)": -4.2, "rev-vdW-DF2": -3.6, "RPBE": -5.7, "ωB97M-V": -4.3}, "spread_in_decades": 1.0}, {"celsius": 200, "log10_per_second": {"r²SCAN+rVV10": -0.8, "CCSD(T) on a cluster": -0.9, "HSE06-D3(BJ)": -0.6, "rev-vdW-DF2": -0.1, "RPBE": -1.7, "ωB97M-V": -0.6}, "spread_in_decades": 0.8}, {"celsius": 300, "log10_per_second": {"r²SCAN+rVV10": 1.6, "CCSD(T) on a cluster": 1.6, "HSE06-D3(BJ)": 1.8, "rev-vdW-DF2": 2.2, "RPBE": 0.9, "ωB97M-V": 1.8}, "spread_in_decades": 0.6}, {"celsius": 400, "log10_per_second": {"r²SCAN+rVV10": 3.3, "CCSD(T) on a cluster": 3.3, "HSE06-D3(BJ)": 3.5, "rev-vdW-DF2": 3.9, "RPBE": 2.7, "ωB97M-V": 3.5}, "spread_in_decades": 0.6}]}, {"of": "Backwards from intermediate 2 over saddle 1.", "rates": [{"celsius": 100, "log10_per_second": {"r²SCAN+rVV10": 9.1, "CCSD(T) on a cluster": 9.7, "HSE06-D3(BJ)": 8.6, "rev-vdW-DF2": 9.1, "RPBE": null, "ωB97M-V": 10.0}, "spread_in_decades": 1.4}, {"celsius": 200, "log10_per_second": {"r²SCAN+rVV10": 9.8, "CCSD(T) on a cluster": 10.4, "HSE06-D3(BJ)": 9.5, "rev-vdW-DF2": 9.8, "RPBE": null, "ωB97M-V": 10.6}, "spread_in_decades": 1.1}, {"celsius": 300, "log10_per_second": {"r²SCAN+rVV10": 10.3, "CCSD(T) on a cluster": 10.8, "HSE06-D3(BJ)": 10.0, "rev-vdW-DF2": 10.3, "RPBE": null, "ωB97M-V": 10.9}, "spread_in_decades": 0.9}, {"celsius": 400, "log10_per_second": {"r²SCAN+rVV10": 10.7, "CCSD(T) on a cluster": 11.1, "HSE06-D3(BJ)": 10.4, "rev-vdW-DF2": 10.7, "RPBE": null, "ωB97M-V": 11.2}, "spread_in_decades": 0.8}]}]}, "notes": ["Where two minima follow each other on the path, the saddle between them wasn't located. They can differ in conformation or in bonding."], "states": {"about": "All of these are r²SCAN+rVV10's, unless a key names another method. An atom's number is its place in the cell, and a bonded neighbour is any atom within about 1.3 times the sum of the covalent radii, which at a saddle can be a mere contact. Energies count from the surface before the step, with any arriving gas far away. An imaginary wavenumber is from DFT's curvature along a direction that the optimiser's model gave, so its size is a lower limit. Stiff vibrations are the harmonic ones above 1300 cm⁻¹, of the atoms around the reacting bonds alone. A slab's gap and edges are those of the whole thin slab at its k-points, surface states and underside included, so they aren't the material's own. Where a molecule has no bound empty level, its LUMO is a state of its box. The dipole is the whole cell's, and is positive where its positive end is on top.", "in_order": [{"state": "the surface before the step", "is": "a minimum", "lengths_Å": {"N153–H156": 1.01}, "stiff_vibrations_per_cm": [1537, 3421, 3522, 3623], "bonded_neighbours_Å": {"N101": "H125 1.02, Si65 1.71, Si89 1.71", "N153": "H159 1.01, H156 1.01, Si93 1.73", "H156": "N153 1.01"}, "bader_charges_e": {"N101": -2.03, "N153": -1.57, "H156": 0.36}, "gap_eV": {"r²SCAN+rVV10": 3.73, "HSE06-D3(BJ)": 4.21}, "band_edges_from_the_vacuum_eV": {"r²SCAN+rVV10": {"highest_filled": -4.25, "lowest_empty": -0.52}, "HSE06-D3(BJ)": {"highest_filled": -4.84, "lowest_empty": -0.63}}, "dipole_e_Å": 0.76}, {"state": "the arriving gas", "is": "a molecule of AlCl₃", "lengths_Å": {"Al160–Cl161": 2.07}, "bonded_neighbours_Å": {"Al160": "Cl162 2.07, Cl163 2.07, Cl161 2.07", "Cl161": "Al160 2.07"}, "bader_charges_e": {"Al160": 2.44, "Cl161": -0.81}, "homo_lumo_gap_eV": {"r²SCAN+rVV10": 6.51, "HSE06-D3(BJ)": 7.14}}, {"state": "the path's start", "is": "a minimum", "energy_eV": -2.4, "lengths_Å": {"Al160–N153": 4.55, "N153–H156": 1.01, "Al160–Cl161": 2.13, "Al160–N101": 3.98, "H156–Cl161": 2.67}, "stiff_vibrations_per_cm": [1548, 3400, 3547, 3637], "bonded_neighbours_Å": {"N101": "H125 1.02, Si89 1.70, Si65 1.72", "N153": "H156 1.01, H159 1.01, Si93 1.72", "H156": "N153 1.01", "Al160": "N143 1.92, Cl161 2.13, Cl162 2.13, Cl163 2.14", "Cl161": "Al160 2.13"}, "bader_charges_e": {"N101": -2.03, "N153": -1.58, "H156": 0.41, "Al160": 2.49, "Cl161": -0.84, "sum over the atoms from the gas": -0.04}, "gap_eV": {"r²SCAN+rVV10": 4.28, "HSE06-D3(BJ)": 4.89}, "dipole_e_Å": -0.38, "other_bonds_since_the_reactants": "N143–Al160 formed"}, {"state": "saddle 1", "is": "a saddle", "energy_eV": -1.22, "lengths_Å": {"Al160–N153": 2.01, "N153–H156": 1.04, "Al160–Cl161": 2.87, "Al160–N101": 2.55, "H156–Cl161": 1.99}, "angles_deg": {"H156–N153–Al160": 94, "Cl161–Al160–N153": 70}, "imaginary_wavenumber_per_cm": 87, "stiff_vibrations_per_cm": [1555, 3039, 3287, 3399], "bonded_neighbours_Å": {"N101": "H125 1.03, Si89 1.73, Si65 1.73", "N153": "H159 1.02, H156 1.04, Si93 1.79, Al160 2.01", "H156": "N153 1.04", "Al160": "N143 2.00, N153 2.01, Cl162 2.20, Cl163 2.20", "Cl161": "none"}, "bader_charges_e": {"N101": -2.06, "N153": -1.71, "H156": 0.45, "Al160": 2.49, "Cl161": -0.79}, "gap_eV": {"r²SCAN+rVV10": 4.43, "HSE06-D3(BJ)": 5.07}, "dipole_e_Å": -0.73, "other_bonds_since_the_reactants": "N143–Al160 formed"}, {"state": "intermediate 1", "is": "a minimum", "energy_eV": -1.31, "lengths_Å": {"Al160–N153": 1.98, "N153–H156": 1.06, "Al160–Cl161": 3.49, "Al160–N101": 2.73, "H156–Cl161": 1.98}, "other_bonds_since_the_reactants": "N143–Al160 formed"}, {"state": "intermediate 2", "is": "a minimum", "energy_eV": -1.47, "lengths_Å": {"Al160–N153": 1.94, "N153–H156": 1.07, "Al160–Cl161": 4.06, "Al160–N101": 2.45, "H156–Cl161": 1.98}, "stiff_vibrations_per_cm": [1532, 2636, 3236, 3377], "bonded_neighbours_Å": {"N101": "H125 1.03, Si89 1.74, Si65 1.74, Al160 2.45", "N153": "H159 1.03, H156 1.07, Si93 1.80, Al160 1.94", "H156": "N153 1.07", "Al160": "N153 1.94, N143 1.98, N101 2.45, Cl163 2.13, Cl162 2.18", "Cl161": "none"}, "bader_charges_e": {"N101": -2.06, "N153": -1.75, "H156": 0.47, "Al160": 2.5, "Cl161": -0.78}, "gap_eV": {"r²SCAN+rVV10": 4.56, "HSE06-D3(BJ)": 5.03}, "dipole_e_Å": -0.91, "other_bonds_since_the_reactants": "N143–Al160 formed"}, {"state": "saddle 2", "is": "a saddle", "energy_eV": -0.98, "lengths_Å": {"Al160–N153": 1.84, "N153–H156": 2.36, "Al160–Cl161": 4.23, "Al160–N101": 2.58, "H156–Cl161": 1.3}, "angles_deg": {"H156–N153–Al160": 91, "Cl161–Al160–N153": 53}, "imaginary_wavenumber_per_cm": 224, "stiff_vibrations_per_cm": [2731, 3331, 3422], "bonded_neighbours_Å": {"N101": "H125 1.02, Si89 1.71, Si65 1.72", "N153": "H159 1.02, Si93 1.72, Al160 1.84", "H156": "Cl161 1.30", "Al160": "N153 1.84, N143 2.00, Cl163 2.17, Cl162 2.18", "Cl161": "H156 1.30"}, "bader_charges_e": {"N101": -2.05, "N153": -1.95, "H156": 0.34, "Al160": 2.5, "Cl161": -0.36}, "gap_eV": {"r²SCAN+rVV10": 4.3, "HSE06-D3(BJ)": 4.94}, "dipole_e_Å": -0.45, "other_bonds_since_the_reactants": "N143–Al160 formed"}, {"state": "the path's end", "is": "a minimum", "energy_eV": -1.05, "lengths_Å": {"Al160–N153": 1.83, "N153–H156": 3.04, "Al160–Cl161": 4.19, "Al160–N101": 2.67, "H156–Cl161": 1.31}, "stiff_vibrations_per_cm": [2555, 3357, 3463], "bonded_neighbours_Å": {"N101": "H125 1.02, Si89 1.70, Si65 1.71", "N153": "H159 1.02, Si93 1.71, Al160 1.83", "H156": "Cl161 1.31", "Al160": "N153 1.83, N143 2.00, Cl162 2.17, Cl163 2.19", "Cl161": "H156 1.31"}, "bader_charges_e": {"N101": -2.05, "N153": -1.97, "H156": 0.36, "Al160": 2.5, "Cl161": -0.4}, "gap_eV": {"r²SCAN+rVV10": 4.22, "HSE06-D3(BJ)": 4.85}, "dipole_e_Å": -0.37, "other_bonds_since_the_reactants": "N143–Al160 formed"}, {"state": "the surface after the step", "is": "a minimum", "lengths_Å": {"Al160–N153": 1.83, "Al160–N101": 2.69}, "stiff_vibrations_per_cm": [3388, 3462], "bonded_neighbours_Å": {"N101": "H125 1.02, Si89 1.70, Si65 1.71", "N153": "H159 1.02, Si93 1.71, Al160 1.83", "Al160": "N153 1.83, N143 2.01, Cl163 2.16, Cl162 2.18"}, "bader_charges_e": {"N101": -2.04, "N153": -1.96, "Al160": 2.5}, "gap_eV": {"r²SCAN+rVV10": 4.21, "HSE06-D3(BJ)": 4.81}, "band_edges_from_the_vacuum_eV": {"r²SCAN+rVV10": {"highest_filled": -5.51, "lowest_empty": -1.31}, "HSE06-D3(BJ)": {"highest_filled": -6.12, "lowest_empty": -1.3}}, "dipole_e_Å": -0.29, "other_bonds_since_the_reactants": "N143–Al160 formed"}, {"state": "the leaving gas", "is": "a molecule of HCl", "lengths_Å": {"H156–Cl161": 1.28}, "stiff_vibrations_per_cm": [2973], "bonded_neighbours_Å": {"H156": "Cl161 1.28", "Cl161": "H156 1.28"}, "bader_charges_e": {"H156": 0.29, "Cl161": -0.29}, "homo_lumo_gap_eV": {"r²SCAN+rVV10": 7.77, "HSE06-D3(BJ)": 8.29}}]}, "structures": {"about": "Positions in Å of the reacting groups and the atoms that hold them, with the vacuum along +z. The slab is periodic in its plane, so two bonded atoms may be printed a cell apart. The minima and saddles are r²SCAN+rVV10's.", "the path's start": "Si65 5.08 9.19 11.57; Si89 3.86 11.61 12.97; Si93 7.72 8.96 13.03; N101 4.58 10.07 12.96; H125 4.18 9.44 13.65; N143 4.44 12.58 14.37; N153 6.74 8.85 14.43; H156 6.06 9.56 14.67; H159 7.20 8.52 15.27; Al160 4.39 12.29 16.26; Cl161 4.43 10.20 16.68; Cl162 6.11 13.32 16.97; Cl163 2.57 13.23 16.88", "saddle 1": "Si65 5.07 9.14 11.55; Si89 3.90 11.53 12.99; Si93 7.75 9.01 12.99; N101 4.51 9.91 12.99; H125 3.91 9.25 13.49; N143 4.85 12.07 14.41; N153 6.82 9.19 14.51; H156 6.31 8.31 14.73; H159 7.54 9.25 15.23; Al160 5.42 10.38 15.33; Cl161 4.65 7.62 15.59; Cl162 6.91 11.14 16.74; Cl163 3.64 10.57 16.62", "saddle 2": "Si65 5.08 9.15 11.54; Si89 3.89 11.54 12.99; Si93 7.70 9.00 13.06; N101 4.53 9.95 12.96; H125 3.98 9.29 13.52; N143 4.78 12.07 14.45; N153 6.76 9.13 14.50; H156 5.92 7.56 16.05; H159 7.42 8.88 15.24; Al160 5.70 10.46 15.20; Cl161 6.32 6.58 16.80; Cl162 6.95 11.48 16.67; Cl163 4.19 9.62 16.51", "the path's end": "Si65 5.08 9.14 11.53; Si89 3.89 11.53 12.99; Si93 7.69 9.01 13.06; N101 4.51 9.95 12.93; H125 4.01 9.29 13.53; N143 4.80 12.04 14.46; N153 6.73 9.13 14.48; H156 5.36 7.71 16.78; H159 7.22 8.63 15.22; Al160 5.74 10.46 15.24; Cl161 6.10 6.64 16.95; Cl162 6.94 11.51 16.72; Cl163 4.22 9.57 16.56"}, "notes_on_the_results": {"doubts": ["At saddle 2 none of the step's own bonds is clearly forming or breaking: each is either well beyond a bond's length or little changed by the unstable mode, in which H156 moves most. So it's either a very loose saddle or that of another motion on the way, such as a group's turning. Values that rest on it are this path's, and a better path may lie lower."]}, "run_times": ["search for the step's paths with the learned potential PET-MAD and D3(BJ) (163 atoms): 6,725 s on 16 vCPUs (Intel Xeon).", "first guesses at the step's saddles with the learned potential PET-MAD and D3(BJ) (163 atoms): 937 s on 16 vCPUs (AMD EPYC).", "searches for saddles and their ends with a learned potential, and not DFT, 3 runs (163 atoms): 27 to 262 s each on one shared H100.", "turning groups about their bonds, with no energies: 3 s on 4 vCPUs (AMD EPYC).", "relaxations with a learned potential, and not DFT, 2 runs (161 to 163 atoms): 25 to 32 s each on one shared H100.", "checks of the proposed structures with the learned potential PET-MAD and D3(BJ), 2 runs (163 atoms): 40 to 303 s each on 8 vCPUs (AMD EPYC, Intel Xeon).", "r²SCAN+rVV10 relaxation in our DFT code, with the learned potential PET-MAD choosing the steps, 10 runs (159 to 163 atoms): 33 to 73 s each on 16 vCPUs (AMD EPYC).", "r²SCAN+rVV10 single point in our DFT code, with a search for lower electronic states, 16 runs (159 to 163 atoms): 46 to 91 s each on 16 vCPUs (AMD EPYC, Intel Xeon).", "r²SCAN+rVV10 relaxation of a molecule in our DFT code, with the learned potential PET-MAD choosing the steps, 2 runs (2 to 4 atoms): 19 to 23 s each on 8 vCPUs (AMD EPYC).", "r²SCAN+rVV10 single point of a molecule in our DFT code, with a search for lower electronic states, 2 runs (2 to 4 atoms): 19 to 24 s each on 8 vCPUs (AMD EPYC).", "r²SCAN+rVV10 search for saddles and their ends in our DFT code, with the learned potential PET-MAD choosing the steps (163 atoms): 1,476 s on 16 vCPUs (Intel Xeon).", "search for the lowest product with the learned potential PET-MAD and D3(BJ) (163 atoms): 866 s on 16 vCPUs (AMD EPYC).", "rev-vdW-DF2 single point in our DFT code, with a search for lower electronic states, 3 runs (159 to 163 atoms): 39 to 55 s each on 16 vCPUs (AMD EPYC).", "RPBE single point in our DFT code, with a search for lower electronic states, 3 runs (159 to 163 atoms): 32 to 35 s each on 16 vCPUs (AMD EPYC, Intel Xeon).", "HSE06-D3(BJ) single point in our DFT code, with a search for lower electronic states, 3 runs (159 to 163 atoms): 13 s each on one H200.", "ωB97M-V single point in our DFT code, with a search for lower electronic states, 3 runs (159 to 163 atoms): 23 to 30 s each on one H200.", "rev-vdW-DF2 single point of a molecule in our DFT code, with a search for lower electronic states, 2 runs (2 to 4 atoms): 13 to 18 s each on 8 vCPUs (AMD EPYC).", "RPBE single point of a molecule in our DFT code, with a search for lower electronic states, 2 runs (2 to 4 atoms): 8 to 10 s each on 8 vCPUs (AMD EPYC).", "HSE06-D3(BJ) single point of a molecule in our DFT code, with a search for lower electronic states, 2 runs (2 to 4 atoms): 13 to 14 s each on 8 vCPUs (AMD EPYC).", "ωB97M-V single point of a molecule in our DFT code, with a search for lower electronic states, 2 runs (2 to 4 atoms): 30 to 47 s each on 8 vCPUs (AMD EPYC).", "rev-vdW-DF2 single points on 5 structures in our DFT code, with a search for lower electronic states (163 atoms): 254 s on 16 vCPUs (AMD EPYC).", "RPBE single points on 5 structures in our DFT code, with a search for lower electronic states (163 atoms): 137 s on 16 vCPUs (AMD EPYC).", "HSE06-D3(BJ) single points on 5 structures in our DFT code, with a search for lower electronic states (163 atoms): 61 s on one H200.", "ωB97M-V single points on 5 structures in our DFT code, with a search for lower electronic states (163 atoms): 127 s on one H200.", "r²SCAN+rVV10 force constants by finite differences in our DFT code, 7 runs (159 to 163 atoms): 514 to 878 s each on 16 vCPUs (AMD EPYC).", "r²SCAN+rVV10 force constants by finite differences in our DFT code, 2 runs (2 to 4 atoms): 42 to 55 s each on 8 vCPUs (AMD EPYC).", "single points of a molecule or a capped cluster in HSE06-D3(BJ), ωB97M-V, r²SCAN+rVV10, in a triple-zeta basis, in our DFT code, 9 runs (2 to 23 atoms): 5 to 40 s each on 8 vCPUs (AMD EPYC, Intel Xeon).", "CCSD(T) of a molecule or a capped cluster in a triple-zeta basis, with MP2 in a quadruple-zeta one, in our DFT code (19 atoms): 68 s on 16 vCPUs (AMD EPYC).", "CCSD(T) of a molecule or a capped cluster in a triple-zeta basis, with MP2 in a quadruple-zeta one, in our DFT code, 2 runs (2 to 4 atoms): 5 to 9 s each on 8 vCPUs (AMD EPYC).", "CCSD(T) of a molecule or a capped cluster in a triple-zeta basis, with MP2 in a quadruple-zeta one, in our DFT code, 6 runs (21 to 23 atoms): 78 to 108 s each on 32 vCPUs (AMD EPYC, Intel Xeon)."]}